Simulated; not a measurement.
{"formula": "AgCu2InS4", "space_group": "I-42m", "property": "relaxed structure and formation energy", "method": {"name": "r²SCAN", "program": "dft", "known_error": "On compounds other than oxides and halides in our tests, it missed measured formation enthalpies by 0.06 eV per atom and volumes by 1.6% on average. Its competing phases and elements may have used any of our builds. Put on one zero, their energies agreed within 0.13 meV per atom in nine of ten, but about one magnetic run in fifty ended in another state."}, "notes": ["A learned potential took the relaxation's first steps, and DFT finished it. No distortion of lower symmetry was looked for, except any that an order of spins or orbitals brings, so the crystal may be unstable against one.", "The hull is built from a list of measured and predicted phases of these elements, in the same method. Most of those were relaxed by a learned potential and then loosely by DFT, which in a few left the potential's cell as it was.", "In our tests the cohesive energies of 22 transition metals missed by 0.4 eV per atom on average, and a compound carries its elements' errors in proportion.", "The states at the Fermi level are averaged over about 0.1 eV.", "The formation energy is relative to fcc Ag, fcc Cu, tetragonal In and orthorhombic S₈.", "Our list of phases has no other structure of this formula, so none was compared.", "This is the lowest state found from eight collinear starts."], "values": {"formation_energy_eV_per_atom": -0.382, "energy_above_hull_meV_per_atom": 52, "cohesive_energy_eV_per_atom": 3.49, "band_gap_eV": 0.0, "states_at_fermi_level_per_eV_per_atom": 0.78, "unenhanced_sommerfeld_coefficient_mJ_per_K2_per_mol_of_atoms": 1.84, "density_g_per_cm3": 4.83, "volume_Å3_per_atom": 20.54, "magnetic_order": "none", "dimensions_of_bonding": 3, "is_polar": false, "nearest_neighbours_Å": {"Cu–S": 2.27, "Ag–S": 2.48, "In–S": 2.48}, "neighbours": {"Ag": "4 S at 2.48 Å [AgS₄ tetrahedron, angles 103 to 113°]", "Cu": "4 S at 2.27 Å [CuS₄ tetrahedron, angles 106 to 117°]", "In": "4 S at 2.48 Å [InS₄ tetrahedron, angles 103 to 113°]", "S": "2 Cu at 2.27 Å, 1 Ag at 2.48 Å and 1 In at 2.48 Å"}, "shortest_distances_of_other_pairs_Å": {"Ag–In": 3.87, "Cu–Cu": 3.87, "Ag–Cu": 3.87, "Cu–In": 3.87}, "lowest_mixture_of_other_formulas": [{"formula": "AgInS2", "space_group": "I-42d", "share_of_atoms": 0.5, "formation_energy_eV_per_atom": -0.576, "structure_is_from": "the Materials Project"}, {"formula": "CuS", "space_group": "R-3m", "share_of_atoms": 0.5, "formation_energy_eV_per_atom": -0.293, "structure_is_from": "our own calculations"}], "energy_above_that_mixture_meV_per_atom": 52}, "structure": {"cell": {"a": 5.475, "c": 10.964}, "sites": [["Ag", "2a", 0, 0, 0], ["Cu", "4d", 0, 0.5, 0.25], ["In", "2b", 0, 0, 0.5], ["S", "8i", 0.2497, 0.2497, 0.1412]], "relaxed_in": "r²SCAN", "before_relaxation": {"source": "a calculated one from the Alexandria database", "space_group": "I-42m", "cell": {"a": 5.543, "c": 10.989}, "sites": [["Ag", "2a", 0, 0, 0], ["Cu", "4d", 0, 0.5, 0.25], ["In", "2b", 0, 0, 0.5], ["S", "8i", 0.2493, 0.2493, 0.1415]]}}, "notes_on_the_results": {"notes": ["Through its 4 S, Ag shares corners with 8 Cu and 4 In. Through its 4 S, Cu shares corners with 4 Ag, 4 Cu (Cu–S–Cu 117°) and 4 In. Through its 4 S, In shares corners with 4 Ag and 8 Cu.", "The CuS in the mixture lies 8 meV per atom below a measured form, which is in space group P6_3/mmc (COD 9009723)."]}, "run_times": {"relaxation_and_ground_state": ["The learned potential PET-MAD, first guess at the structure, which DFT may not use (8 atoms): 11 s on 4 vCPUs (AMD EPYC).", "r²SCAN single point, 11 runs: from 9 s (8 atoms, 200 k-points, light settings) to 56 s (8 atoms, 600 k-points, spin-polarised) on 4 vCPUs, summing to 3.9 min.", "r²SCAN single point, 2 runs (16 atoms, 128 k-points, spin-polarised, light settings): 13 to 18 s each on 16 vCPUs.", "r²SCAN relaxation, 5 runs (8 atoms, 5 steps): from 13 s (600 k-points) to 34 s (600 k-points, spin-polarised) on 16 vCPUs, summing to 2.0 min.", "r²SCAN single point with band energies (8 atoms, 245 k-points, bands at 153 k-points): 25 s on 4 vCPUs (AMD EPYC).", "Together these used 58 vCPU-minutes."]}}